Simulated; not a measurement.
{"formula": "VRhSb", "space_group": "F-43m", "property": "magnetocrystalline anisotropy and orbital moments", "method": {"name": "r²SCAN with spin–orbit coupling, in the projected form, by second variation, summed by tetrahedra", "program": "dft", "known_error": "On 20 ferromagnetic metals in our tests, given their measured structures and orders, it had the measured easy direction for 16 and the anisotropy constant within a factor of two for 10, but another order can reverse its sign. r²SCAN has no unique form for spins that can tilt. On 60 random magnets with small cells, in the DFT code but with smearing, older PAW data and coarser k-meshes, the spin–orbit part in its multicollinear form, which we trust less, differed from the projected form's by a median of 21%, and had the other sign for 6. In the projected form, second variation came within 10% of self-consistent runs for 56 of the 58 of those that had both."}, "notes": ["The anisotropy is for 0 K, and includes the dipolar energy. We haven't tested the orbital moments against measurements.", "The remaining notes are on the crystal's structure and ground state.", "r²SCAN can give a metal moments that are too large, or that the real one lacks, and can choose the wrong order.", "r²SCAN's large moments on V made several metals' volumes over 5% too large in our tests."], "caution": "The crystal's structure or ground state is in some doubt; see the notes after the results.", "values": {"anisotropy_constant_MJ_per_m3": -0.28, "anisotropy_energy_meV_per_magnetic_atom": -0.098, "easy_plane_at_right_angles_to": "c", "direction_is_clear_of_the_k_point_error": true, "orbital_moments_μB": {"spins along c": {"V": -0.033, "Sb": 0.004}, "spins along a": {"V": -0.027, "Sb": 0.002}}}, "structure": {"cell": {"a": 6.067}, "sites": [["V", "4a", 0, 0, 0], ["Rh", "4c", 0.25, 0.25, 0.25], ["Sb", "4b", 0.5, 0.5, 0.5]], "relaxed_in": "r²SCAN", "starting_structure": "a calculated one from the Open Quantum Materials Database"}, "ground_state": {"method": "r²SCAN", "program": "dft", "energy_above_hull_meV_per_atom": 3, "magnetic_order": "antiferromagnetic"}, "notes_on_the_results": {"notes": ["In the calculated order, spins are opposed in 2/3 of the V–V pairs at 4.29 Å and in none at 6.07 Å. The real crystal's pattern can be another.", "Spin–orbit coupling is added to the collinear state by second variation. In r²SCAN the spin moments within atomic spheres are V ±1.73, Sb ±0.03 μB.", "The spins lie in the plane at right angles to c. Along c they cost 0.098 meV per magnetic atom more, so K = −0.281 MJ/m³, to within about 0.019 from the k-points and how they are summed. The order has less symmetry than the crystal, and this is for the domain whose spins are reversed by the shortest step along [011] and kept by that along [110].", "In meV per magnetic atom, the energy along a less that along c is made of −0.088 from spin–orbit coupling in second variation with smearing, −0.001 from removing the smearing and −0.009 from the dipolar fields between the atoms (without a sample's shape). Half the change in each element's spin–orbit energy is V +0.050, Rh +0.010, Sb −0.153. That splits what two elements cause together equally between them, and would add up to the first part if second order were exact.", "Orbital moments are means over a site's atoms, projected on orthogonalised (Löwdin) atomic orbitals, in second variation, and positive where parallel to the atom's spin.", "The dipolar part is summed over the spin density of the run without spin–orbit coupling. It leaves out each atom's field on itself, taking an atom to be all the points that lie nearest to it.", "In its projected form, r²SCAN sees the spin density only along the direction that is being tested, so a tilt of the spins away from that direction has no exchange field.", "The finest k-mesh has 3,456 points. The directions' energies are summed on it by tetrahedra, which have no smearing but converge more slowly with the k-mesh. The density, the spin and orbital moments and the elements' shares have a Gaussian smearing of 0.1 eV. The PAW data and the cutoff, of 495 eV, are the defaults of the DFT code.", "The remaining notes are on the crystal's structure and ground state.", "In its magnetic order, a distortion strains the crystal by up to 0.9%, which is averaged out in the structure that is given."]}, "run_times": {"this_property": ["r²SCAN single point (6 atoms, 432 k-points, spin-polarised): 22 s on 4 vCPUs (Intel Xeon).", "NumPy and SciPy, dipolar sum over the spin density: 4 s on 4 vCPUs (Intel Xeon).", "r²SCAN single point with force-theorem magnetic anisotropy, continued from the converged state (6 atoms, 432 k-points, 3,456-point k-mesh for the non-self-consistent bands, spin-polarised): 3.3 min on 4 vCPUs (Intel Xeon).", "Together these used 15 vCPU-minutes."]}}